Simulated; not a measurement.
{"formula": "TiSn2", "space_group": "Fddd", "property": "relaxed structure and formation energy", "method": {"name": "r²SCAN", "program": "dft", "known_error": "On alloys and other crystals with few anions or none in our tests, it missed measured formation enthalpies by 0.05 eV per atom and volumes by 1.5% on average. Its competing phases and elements may have used any of our builds. Put on one zero, their energies agreed within 0.13 meV per atom in nine of ten, but about one magnetic run in fifty ended in another state."}, "notes": ["A learned potential took the relaxation's first steps, and DFT finished it. No distortion of lower symmetry was looked for, except any that an order of spins or orbitals brings, so the crystal may be unstable against one.", "The values with spin–orbit coupling rest on a further run, with no atom moved. All the others leave it out.", "The hull is built from a list of measured and predicted phases of these elements, in the same method. Most of those were relaxed by a learned potential and then loosely by DFT, which in a few left the potential's cell as it was.", "In our tests the cohesive energies of 22 transition metals missed by 0.4 eV per atom on average, and a compound carries its elements' errors in proportion.", "The states at the Fermi level are averaged over about 0.1 eV.", "A label such as Sn1 counts that element's sites, in the structure's order.", "The formation energy is relative to ω-Ti (lower in r²SCAN than its usual form) and grey Sn.", "r²SCAN puts grey tin, the reference for Sn, about 0.1 eV per atom too far below white tin, the metal (against the real difference in Mehl et al., arXiv:2010.07168). So a metal's formation energy can be about 0.1 eV too high for each Sn atom, as our fit to measured intermetallics also finds, with a wide scatter. That changes its energy above the hull only where elemental Sn is a competing phase."], "values": {"formation_energy_eV_per_atom": -0.21, "energy_above_hull_meV_per_atom": 42, "cohesive_energy_eV_per_atom": 3.95, "band_gap_eV": 0.0, "states_at_fermi_level_per_eV_per_atom": 0.67, "unenhanced_sommerfeld_coefficient_mJ_per_K2_per_mol_of_atoms": 1.59, "density_g_per_cm3": 7.04, "volume_Å3_per_atom": 22.42, "magnetic_order": "none", "formation_energy_with_spin_orbit_eV_per_atom": -0.209, "band_gap_with_spin_orbit_eV": 0.0, "states_at_fermi_level_with_spin_orbit_per_eV_per_atom": 0.67, "dimensions_of_bonding": 3, "is_polar": false, "nearest_neighbours_Å": {"Ti–Ti": 2.84, "Ti–Sn": 2.87}, "neighbours": {"Ti": "2 Ti at 2.84 Å and 8 Sn at 2.87 to 2.97 Å", "Sn1": "4 Ti (2 at 2.87 and 2 at 2.97 Å) and 5 Sn (2 at 3.27, 1 at 3.28 and 2 at 3.43 Å)", "Sn2": "4 Ti (2 at 2.89 and 2 at 2.92 Å) and 5 Sn (2 at 3.08, 2 at 3.43 and 1 at 3.62 Å)"}, "lowest_mixture_of_other_formulas": [{"formula": "Ti2Sn3", "space_group": "Cmce", "share_of_atoms": 0.833, "formation_energy_eV_per_atom": -0.303, "structure_is_from": "the Materials Project"}, {"formula": "Sn", "share_of_atoms": 0.167}], "energy_above_that_mixture_meV_per_atom": 42}, "structure": {"origin_choice": 2, "cell": {"a": 5.68, "b": 9.809, "c": 19.318}, "sites": [["Ti", "16g", 0.125, 0.125, 0.2531], ["Sn", "16f", 0.125, 0.2924, 0.125], ["Sn", "16g", 0.125, 0.125, 0.5313]], "relaxed_in": "r²SCAN", "before_relaxation": {"source": "a calculated one from the Alexandria database", "space_group": "Fddd", "origin_choice": 2, "cell": {"a": 5.708, "b": 9.816, "c": 19.27}, "sites": [["Ti", "16g", 0.125, 0.125, 0.2528], ["Sn", "16f", 0.125, 0.2934, 0.125], ["Sn", "16g", 0.125, 0.125, 0.5348]]}}, "notes_on_the_results": {"notes": ["Only estimates put some other structures of this formula higher, so one may still be lower. They rest partly on a stored DFT result in the DFT code's r²SCAN+rVV10, shifted by a fit to the scale of the DFT code's r²SCAN, and partly on structures that a learned potential relaxed, and DFT didn't. Of those with another symmetry than this one, the nearest are in space groups P6_222 and Cmcm, and are estimated to lie about 40 and 80 meV per atom higher.", "The relaxed crystal is itself among the listed phases, one from Alexandria.", "No lower state came from starting with parallel or opposed spins."]}, "run_times": {"relaxation_and_ground_state": ["The learned potential PET-MAD, first guess at the structure, which DFT may not use (12 atoms): 16 s on 4 vCPUs (AMD EPYC).", "r²SCAN single point, 11 runs: from 8 s (12 atoms, 135 k-points, light settings) to 91 s (12 atoms, 135 k-points, spin-polarised, light settings) on 4 vCPUs, summing to 6.3 min.", "r²SCAN single point (24 atoms, 60 k-points, spin-polarised, light settings): 4 s on one H100 GPU.", "r²SCAN relaxation (12 atoms, 160 k-points, 5 steps): 12 s on 16 vCPUs (AMD EPYC).", "r²SCAN single point with band energies (12 atoms, 189 k-points, bands at 147 k-points): 69 s on 4 vCPUs (Intel Xeon Platinum 8488C).", "r²SCAN single point with density of states (12 atoms, 75 k-points, 600-point k-mesh for the density of states): 54 s on 4 vCPUs (AMD EPYC 7R32).", "r²SCAN+SOC single point with density of states (12 atoms, 75 k-points, 600-point k-mesh for the density of states): 3 s on one H100 GPU.", "Together these used 38 vCPU-minutes and 7 s of an H100."]}}